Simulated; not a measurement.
{"series": "The ions of Ta(NtBu)X, in the gas", "what_changes": "the ligand X", "about": "These values are gathered from the members' own records, and the series may have further members that aren't given here. A pair of members is compared in the methods that have both. The methods disagree on it if two put it in opposite orders, each by more than any stated margin, and it's otherwise too close to tell if one is within that margin. Signs are counted likewise. A percentage is null where the mean size is within the margin. Agreement between methods doesn't show that they're right.", "quantities": [{"quantity": "the vertical ionisation energy, in eV", "methods_and_checks": ["Single points in PySCF, in a triple-zeta basis with diffuse functions (quadruple zeta for CCSD(T)), on ωB97X-D3(BJ) structures, with a shared spin–orbit shift and, unless the value is vertical, zero-point energy. A member may never have been made. The check that follows covers only the members that are marked as within it. On 24 measured vertical ionisation energies of transition metals' compounds (d⁰ and d¹⁰ halides and oxides, metallocenes and two carbonyls), ωB97M-V is off by a mean of 0.22 eV (2.3%), which passes the limit of 5% that was set beforehand, as do its trends."], "members": [{"member": "Ta(NtBu)H (X = H)", "note": "The methods disagree on the spin of Ta(NtBu)H: the triplet is lower in PBE0-D3(BJ), by up to 0.04 eV. The relaxed Ta(NtBu)H is taken as the singlet in every method. In ωB97M-V, Ta(NtBu)H is a mixture of spins (⟨S²⟩ is 0.61, against 0.00 for a pure singlet), and no energy is corrected for that. Its own record has more doubts.", "ωB97M-V": 6.67, "PBE0-D3(BJ)": 6.58, "r²SCAN-D4": 6.62, "B2GP-PLYP-D3(BJ)": 6.48, "CCSD(T)": 6.6}, {"member": "Ta(NtBu)F (X = F)", "note": "In ωB97M-V, Ta(NtBu)F is a mixture of spins (⟨S²⟩ is 0.31, against 0.00 for a pure singlet), and no energy is corrected for that.", "ωB97M-V": 7.34, "PBE0-D3(BJ)": 7.17, "r²SCAN-D4": 7.12, "B2GP-PLYP-D3(BJ)": 7.11, "CCSD(T)": 7.3}, {"member": "Ta(NtBu)Cl (X = Cl)", "note": "In ωB97M-V, Ta(NtBu)Cl is a mixture of spins (⟨S²⟩ is 0.54, against 0.00 for a pure singlet), and no energy is corrected for that.", "ωB97M-V": 7.18, "PBE0-D3(BJ)": 7.02, "r²SCAN-D4": 7.0, "B2GP-PLYP-D3(BJ)": 6.97, "CCSD(T)": 7.1}, {"member": "Ta(NtBu)Br (X = Br)", "note": "The triplet of Ta(NtBu)Br lies too close to its singlet to be sure of its spin. In ωB97M-V, Ta(NtBu)Br is a mixture of spins (⟨S²⟩ is 0.59, against 0.00 for a pure singlet), and no energy is corrected for that.", "ωB97M-V": 7.15, "PBE0-D3(BJ)": 6.98, "r²SCAN-D4": 6.97, "B2GP-PLYP-D3(BJ)": 6.93, "CCSD(T)": 7.05}, {"member": "Ta(NtBu)(NH2) (X = NH2, amido)", "note": "In the reference determinant of CCSD(T), Ta(NtBu)(NH2) is a mixture of spins (⟨S²⟩ is 0.45, against 0.00 for a pure singlet), which makes CCSD(T) and B2GP-PLYP-D3(BJ) less sure.", "ωB97M-V": 6.48, "PBE0-D3(BJ)": 6.27, "r²SCAN-D4": 6.2, "B2GP-PLYP-D3(BJ)": 6.2, "CCSD(T)": 6.49}, {"member": "Ta(NtBu)(NMe2) (X = NMe2, dimethylamido)", "ωB97M-V": 6.22, "PBE0-D3(BJ)": 5.96, "r²SCAN-D4": 5.89, "B2GP-PLYP-D3(BJ)": 6.02}, {"member": "Ta(NtBu)(NEtMe) (X = NEtMe, ethylmethylamido)", "ωB97M-V": 6.17, "PBE0-D3(BJ)": 5.92, "r²SCAN-D4": 5.84, "B2GP-PLYP-D3(BJ)": 5.97}, {"member": "Ta(NtBu)(NEt2) (X = NEt2, diethylamido)", "ωB97M-V": 6.11, "PBE0-D3(BJ)": 5.85, "r²SCAN-D4": 5.78, "B2GP-PLYP-D3(BJ)": 5.91}, {"member": "Ta(NtBu)(OH) (X = OH, hydroxo)", "note": "In ωB97M-V, Ta(NtBu)(OH) is a mixture of spins (⟨S²⟩ is 0.19, against 0.00 for a pure singlet), and no energy is corrected for that.", "ωB97M-V": 6.83, "PBE0-D3(BJ)": 6.62, "r²SCAN-D4": 6.56, "B2GP-PLYP-D3(BJ)": 6.55, "CCSD(T)": 6.8}], "agreement": {"margin": 0.05, "all methods": {"on_each_member's_sign": {"agree": 9, "disagree": 0}, "on_each_pair's_order": {"agree": 33, "disagree": 1, "too_close_to_tell": 2}}, "PBE0-D3(BJ) against ωB97M-V": {"on_each_member's_sign": {"agree": 9, "disagree": 0}, "on_each_pair's_order": {"agree": 33, "disagree": 0, "too_close_to_tell": 3}, "mean_difference": -0.198, "mean_absolute_difference_as_percent_of_the_mean_size": 3.0, "mean_absolute_difference_in_changes_between_members_as_percent_of_their_mean_size": 11.6}, "r²SCAN-D4 against ωB97M-V": {"on_each_member's_sign": {"agree": 9, "disagree": 0}, "on_each_pair's_order": {"agree": 33, "disagree": 1, "too_close_to_tell": 2}, "mean_difference": -0.241, "mean_absolute_difference_as_percent_of_the_mean_size": 3.6, "mean_absolute_difference_in_changes_between_members_as_percent_of_their_mean_size": 19.0}, "B2GP-PLYP-D3(BJ) against ωB97M-V": {"on_each_member's_sign": {"agree": 9, "disagree": 0}, "on_each_pair's_order": {"agree": 34, "disagree": 0, "too_close_to_tell": 2}, "mean_difference": -0.223, "mean_absolute_difference_as_percent_of_the_mean_size": 3.3, "mean_absolute_difference_in_changes_between_members_as_percent_of_their_mean_size": 6.7}, "CCSD(T) against ωB97M-V": {"on_each_member's_sign": {"agree": 6, "disagree": 0}, "on_each_pair's_order": {"agree": 14, "disagree": 0, "too_close_to_tell": 1}, "mean_difference": -0.0517, "mean_absolute_difference_as_percent_of_the_mean_size": 0.8, "mean_absolute_difference_in_changes_between_members_as_percent_of_their_mean_size": 11.9}}}, {"quantity": "the adiabatic ionisation energy, in eV", "methods_and_checks": ["Single points in PySCF, in a triple-zeta basis with diffuse functions (quadruple zeta for CCSD(T)), on ωB97X-D3(BJ) structures, with a shared spin–orbit shift and, unless the value is vertical, zero-point energy. A member may never have been made. Each ion has the lowest form that any start reached. Other isomers weren't searched for, and may lie lower. The check that follows covers only the members that are marked as within it. On 23 measured adiabatic ionisation energies of transition metals' compounds (small oxides, carbonyls, Cp compounds and three monofluorides), ωB97M-V is off by a mean of 0.22 eV (2.9%), which passes the limit of 5% that was set beforehand, as do its trends."], "members": [{"member": "Ta(NtBu)H (X = H)", "note": "The methods disagree on the spin of Ta(NtBu)H: the triplet is lower in PBE0-D3(BJ), by up to 0.04 eV. The relaxed Ta(NtBu)H is taken as the singlet in every method. In ωB97M-V, Ta(NtBu)H is a mixture of spins (⟨S²⟩ is 0.61, against 0.00 for a pure singlet), and no energy is corrected for that. Its own record has more doubts.", "ωB97M-V": 6.57, "PBE0-D3(BJ)": 6.48, "r²SCAN-D4": 6.53, "B2GP-PLYP-D3(BJ)": 6.38, "CCSD(T)": 6.54}, {"member": "Ta(NtBu)F (X = F)", "note": "In ωB97M-V, Ta(NtBu)F is a mixture of spins (⟨S²⟩ is 0.31, against 0.00 for a pure singlet), and no energy is corrected for that.", "ωB97M-V": 7.19, "PBE0-D3(BJ)": 7.0, "r²SCAN-D4": 6.95, "B2GP-PLYP-D3(BJ)": 6.95, "CCSD(T)": 7.18}, {"member": "Ta(NtBu)Cl (X = Cl)", "note": "In ωB97M-V, Ta(NtBu)Cl is a mixture of spins (⟨S²⟩ is 0.54, against 0.00 for a pure singlet), and no energy is corrected for that.", "ωB97M-V": 6.97, "PBE0-D3(BJ)": 6.79, "r²SCAN-D4": 6.77, "B2GP-PLYP-D3(BJ)": 6.74, "CCSD(T)": 6.91}, {"member": "Ta(NtBu)Br (X = Br)", "note": "The triplet of Ta(NtBu)Br lies too close to its singlet to be sure of its spin. In ωB97M-V, Ta(NtBu)Br is a mixture of spins (⟨S²⟩ is 0.59, against 0.00 for a pure singlet), and no energy is corrected for that.", "ωB97M-V": 6.93, "PBE0-D3(BJ)": 6.75, "r²SCAN-D4": 6.74, "B2GP-PLYP-D3(BJ)": 6.69, "CCSD(T)": 6.86}, {"member": "Ta(NtBu)(NH2) (X = NH2, amido)", "note": "In the reference determinant of CCSD(T), Ta(NtBu)(NH2) is a mixture of spins (⟨S²⟩ is 0.45, against 0.00 for a pure singlet), which makes CCSD(T) and B2GP-PLYP-D3(BJ) less sure.", "ωB97M-V": 6.39, "PBE0-D3(BJ)": 6.16, "r²SCAN-D4": 6.11, "B2GP-PLYP-D3(BJ)": 6.11, "CCSD(T)": 6.43}, {"member": "Ta(NtBu)(NMe2) (X = NMe2, dimethylamido)", "ωB97M-V": 6.11, "PBE0-D3(BJ)": 5.87, "r²SCAN-D4": 5.8, "B2GP-PLYP-D3(BJ)": 5.93}, {"member": "Ta(NtBu)(NEtMe) (X = NEtMe, ethylmethylamido)", "note": "Ta(NtBu)(NEtMe)⁺ has 1 new Ta–C contact at a bonding distance (2.64 Å). So this value isn't comparable with an intact ion's.", "ωB97M-V": 5.86, "PBE0-D3(BJ)": 5.62, "r²SCAN-D4": 5.55, "B2GP-PLYP-D3(BJ)": 5.7}, {"member": "Ta(NtBu)(NEt2) (X = NEt2, diethylamido)", "note": "Ta(NtBu)(NEt2)⁺ has 1 new Ta–C contact at a bonding distance (2.64 Å). So this value isn't comparable with an intact ion's.", "ωB97M-V": 5.83, "PBE0-D3(BJ)": 5.59, "r²SCAN-D4": 5.52, "B2GP-PLYP-D3(BJ)": 5.66}, {"member": "Ta(NtBu)(OH) (X = OH, hydroxo)", "note": "In ωB97M-V, Ta(NtBu)(OH) is a mixture of spins (⟨S²⟩ is 0.19, against 0.00 for a pure singlet), and no energy is corrected for that.", "ωB97M-V": 6.71, "PBE0-D3(BJ)": 6.49, "r²SCAN-D4": 6.44, "B2GP-PLYP-D3(BJ)": 6.44, "CCSD(T)": 6.72}], "agreement": {"margin": 0.05, "all methods": {"on_each_member's_sign": {"agree": 9, "disagree": 0}, "on_each_pair's_order": {"agree": 33, "disagree": 1, "too_close_to_tell": 2}}, "PBE0-D3(BJ) against ωB97M-V": {"on_each_member's_sign": {"agree": 9, "disagree": 0}, "on_each_pair's_order": {"agree": 33, "disagree": 0, "too_close_to_tell": 3}, "mean_difference": -0.201, "mean_absolute_difference_as_percent_of_the_mean_size": 3.1, "mean_absolute_difference_in_changes_between_members_as_percent_of_their_mean_size": 8.8}, "r²SCAN-D4 against ωB97M-V": {"on_each_member's_sign": {"agree": 9, "disagree": 0}, "on_each_pair's_order": {"agree": 33, "disagree": 1, "too_close_to_tell": 2}, "mean_difference": -0.239, "mean_absolute_difference_as_percent_of_the_mean_size": 3.7, "mean_absolute_difference_in_changes_between_members_as_percent_of_their_mean_size": 15.8}, "B2GP-PLYP-D3(BJ) against ωB97M-V": {"on_each_member's_sign": {"agree": 9, "disagree": 0}, "on_each_pair's_order": {"agree": 34, "disagree": 0, "too_close_to_tell": 2}, "mean_difference": -0.218, "mean_absolute_difference_as_percent_of_the_mean_size": 3.3, "mean_absolute_difference_in_changes_between_members_as_percent_of_their_mean_size": 8.9}, "CCSD(T) against ωB97M-V": {"on_each_member's_sign": {"agree": 6, "disagree": 0}, "on_each_pair's_order": {"agree": 14, "disagree": 0, "too_close_to_tell": 1}, "mean_difference": -0.02, "mean_absolute_difference_as_percent_of_the_mean_size": 0.5, "mean_absolute_difference_in_changes_between_members_as_percent_of_their_mean_size": 14.4}}}, {"quantity": "the adiabatic electron affinity, in eV", "methods_and_checks": ["Single points in PySCF, in a triple-zeta basis with diffuse functions (quadruple zeta for CCSD(T)), on ωB97X-D3(BJ) structures, with a shared spin–orbit shift and, unless the value is vertical, zero-point energy. A member may never have been made. Each ion has the lowest form that any start reached. Other isomers weren't searched for, and may lie lower. The check that follows covers only the members that are marked as within it. On 36 measured adiabatic electron affinities of transition metals' compounds (mostly oxides and carbonyls, with only two halides), ωB97M-V is off by a mean of 0.20 eV (9.8%), which passes the limit of 12% that was set beforehand, as do its trends."], "members": [{"member": "Ta(NtBu)H (X = H)", "note": "The methods disagree on the spin of Ta(NtBu)H: the triplet is lower in PBE0-D3(BJ), by up to 0.04 eV. The relaxed Ta(NtBu)H is taken as the singlet in every method. In ωB97M-V, Ta(NtBu)H is a mixture of spins (⟨S²⟩ is 0.61, against 0.00 for a pure singlet), and no energy is corrected for that. Its own record has more doubts."}, {"member": "Ta(NtBu)F (X = F)", "note": "In ωB97M-V, Ta(NtBu)F is a mixture of spins (⟨S²⟩ is 0.31, against 0.00 for a pure singlet), and no energy is corrected for that.", "ωB97M-V": 1.35, "PBE0-D3(BJ)": 1.2, "r²SCAN-D4": 1.19, "B2GP-PLYP-D3(BJ)": 1.3, "CCSD(T)": 1.33}, {"member": "Ta(NtBu)Cl (X = Cl)", "note": "In ωB97M-V, Ta(NtBu)Cl is a mixture of spins (⟨S²⟩ is 0.54, against 0.00 for a pure singlet), and no energy is corrected for that.", "ωB97M-V": 1.77, "PBE0-D3(BJ)": 1.57, "r²SCAN-D4": 1.46, "B2GP-PLYP-D3(BJ)": 1.7, "CCSD(T)": 1.78}, {"member": "Ta(NtBu)Br (X = Br)", "note": "The triplet of Ta(NtBu)Br lies too close to its singlet to be sure of its spin. In ωB97M-V, Ta(NtBu)Br is a mixture of spins (⟨S²⟩ is 0.59, against 0.00 for a pure singlet), and no energy is corrected for that.", "ωB97M-V": 1.83, "PBE0-D3(BJ)": 1.62, "r²SCAN-D4": 1.62, "B2GP-PLYP-D3(BJ)": 1.74, "CCSD(T)": 1.85}, {"member": "Ta(NtBu)(NH2) (X = NH2, amido)", "note": "In the reference determinant of CCSD(T), Ta(NtBu)(NH2) is a mixture of spins (⟨S²⟩ is 0.45, against 0.00 for a pure singlet), which makes CCSD(T) and B2GP-PLYP-D3(BJ) less sure.", "ωB97M-V": 0.82, "PBE0-D3(BJ)": 0.7, "r²SCAN-D4": 0.72, "B2GP-PLYP-D3(BJ)": 0.77, "CCSD(T)": 0.76}, {"member": "Ta(NtBu)(NMe2) (X = NMe2, dimethylamido)", "ωB97M-V": 0.67, "PBE0-D3(BJ)": 0.58, "r²SCAN-D4": 0.57, "B2GP-PLYP-D3(BJ)": 0.48}, {"member": "Ta(NtBu)(NEtMe) (X = NEtMe, ethylmethylamido)", "ωB97M-V": 0.7, "PBE0-D3(BJ)": 0.6, "r²SCAN-D4": 0.64, "B2GP-PLYP-D3(BJ)": 0.5}, {"member": "Ta(NtBu)(NEt2) (X = NEt2, diethylamido)", "ωB97M-V": 0.69, "PBE0-D3(BJ)": 0.59, "r²SCAN-D4": 0.64, "B2GP-PLYP-D3(BJ)": 0.49}, {"member": "Ta(NtBu)(OH) (X = OH, hydroxo)", "note": "In ωB97M-V, Ta(NtBu)(OH) is a mixture of spins (⟨S²⟩ is 0.19, against 0.00 for a pure singlet), and no energy is corrected for that.", "ωB97M-V": 0.96, "PBE0-D3(BJ)": 0.82, "r²SCAN-D4": 0.83, "B2GP-PLYP-D3(BJ)": 0.92, "CCSD(T)": 0.92}]}, {"quantity": "the peak of the total cross section for ionisation by electrons, in Å²", "methods_and_checks": ["The binary-encounter-Bethe (BEB) model, on PySCF's Hartree–Fock orbitals with its threshold moved to DFT's ionisation energy, or on G₀W₀'s levels from ωB97X-D3(BJ). Both have core potentials beyond Ne. On 1 measured peak cross section of a transition metal's compound, BEB on Hartree–Fock's levels is off by 0.30 Å² (2.0%), but that is too few to judge."], "members": [{"member": "Ta(NtBu)H (X = H)", "note": "The methods disagree on the spin of Ta(NtBu)H: the triplet is lower in PBE0-D3(BJ), by up to 0.04 eV. The relaxed Ta(NtBu)H is taken as the singlet in every method. In ωB97M-V, Ta(NtBu)H is a mixture of spins (⟨S²⟩ is 0.61, against 0.00 for a pure singlet), and no energy is corrected for that. Its own record has more doubts.", "BEB on Hartree–Fock's levels": 19.1, "BEB on G₀W₀'s levels": 21.1}, {"member": "Ta(NtBu)F (X = F)", "note": "In ωB97M-V, Ta(NtBu)F is a mixture of spins (⟨S²⟩ is 0.31, against 0.00 for a pure singlet), and no energy is corrected for that.", "BEB on Hartree–Fock's levels": 18.3, "BEB on G₀W₀'s levels": 20.5}, {"member": "Ta(NtBu)Cl (X = Cl)", "note": "In ωB97M-V, Ta(NtBu)Cl is a mixture of spins (⟨S²⟩ is 0.54, against 0.00 for a pure singlet), and no energy is corrected for that.", "BEB on Hartree–Fock's levels": 20.8, "BEB on G₀W₀'s levels": 23.2}, {"member": "Ta(NtBu)Br (X = Br)", "note": "The triplet of Ta(NtBu)Br lies too close to its singlet to be sure of its spin. In ωB97M-V, Ta(NtBu)Br is a mixture of spins (⟨S²⟩ is 0.59, against 0.00 for a pure singlet), and no energy is corrected for that.", "BEB on Hartree–Fock's levels": 21.7, "BEB on G₀W₀'s levels": 24.1}, {"member": "Ta(NtBu)(NH2) (X = NH2, amido)", "note": "In the reference determinant of CCSD(T), Ta(NtBu)(NH2) is a mixture of spins (⟨S²⟩ is 0.45, against 0.00 for a pure singlet), which makes CCSD(T) and B2GP-PLYP-D3(BJ) less sure.", "BEB on Hartree–Fock's levels": 20.9, "BEB on G₀W₀'s levels": 23.6}, {"member": "Ta(NtBu)(NMe2) (X = NMe2, dimethylamido)", "BEB on Hartree–Fock's levels": 26.0, "BEB on G₀W₀'s levels": 29.5}, {"member": "Ta(NtBu)(NEtMe) (X = NEtMe, ethylmethylamido)", "BEB on Hartree–Fock's levels": 27.9, "BEB on G₀W₀'s levels": 32.3}, {"member": "Ta(NtBu)(NEt2) (X = NEt2, diethylamido)", "BEB on Hartree–Fock's levels": 30.5, "BEB on G₀W₀'s levels": 35.2}, {"member": "Ta(NtBu)(OH) (X = OH, hydroxo)", "note": "In ωB97M-V, Ta(NtBu)(OH) is a mixture of spins (⟨S²⟩ is 0.19, against 0.00 for a pure singlet), and no energy is corrected for that.", "BEB on Hartree–Fock's levels": 19.7, "BEB on G₀W₀'s levels": 22.2}], "agreement": {"BEB on G₀W₀'s levels against BEB on Hartree–Fock's levels": {"on_each_member's_sign": {"agree": 9, "disagree": 0}, "on_each_pair's_order": {"agree": 36, "disagree": 0}, "mean_difference": 2.98, "mean_absolute_difference_as_percent_of_the_mean_size": 13.1, "mean_absolute_difference_in_changes_between_members_as_percent_of_their_mean_size": 22.4}}}, {"quantity": "the mean static electronic polarisability, in Å³", "methods_and_checks": ["ωB97M-V without its VV10 term, in PySCF, with all electrons in x2c-TZVPPall and diffuse functions. The polarisability is the electronic part alone, from the dipole in small static fields. The check that follows covers only the members that are marked as within it. On 16 measured polarisabilities (of hydrides, halides, three metallocenes and OsO4), ωB97M-V is off by a mean of 0.31 Å³ (3.6%), which passes the limit of 6% that was set beforehand, as do its trends."], "members": [{"member": "Ta(NtBu)H (X = H)", "note": "The methods disagree on the spin of Ta(NtBu)H: the triplet is lower in PBE0-D3(BJ), by up to 0.04 eV. The relaxed Ta(NtBu)H is taken as the singlet in every method. In ωB97M-V, Ta(NtBu)H is a mixture of spins (⟨S²⟩ is 0.61, against 0.00 for a pure singlet), and no energy is corrected for that. Its own record has more doubts.", "ωB97M-V": 19.6}, {"member": "Ta(NtBu)F (X = F)", "note": "In ωB97M-V, Ta(NtBu)F is a mixture of spins (⟨S²⟩ is 0.31, against 0.00 for a pure singlet), and no energy is corrected for that.", "ωB97M-V": 18.4}, {"member": "Ta(NtBu)Cl (X = Cl)", "note": "In ωB97M-V, Ta(NtBu)Cl is a mixture of spins (⟨S²⟩ is 0.54, against 0.00 for a pure singlet), and no energy is corrected for that.", "ωB97M-V": 20.0}, {"member": "Ta(NtBu)Br (X = Br)", "note": "The triplet of Ta(NtBu)Br lies too close to its singlet to be sure of its spin. In ωB97M-V, Ta(NtBu)Br is a mixture of spins (⟨S²⟩ is 0.59, against 0.00 for a pure singlet), and no energy is corrected for that.", "ωB97M-V": 21.0}, {"member": "Ta(NtBu)(NH2) (X = NH2, amido)", "note": "In the reference determinant of CCSD(T), Ta(NtBu)(NH2) is a mixture of spins (⟨S²⟩ is 0.45, against 0.00 for a pure singlet), which makes CCSD(T) and B2GP-PLYP-D3(BJ) less sure.", "ωB97M-V": 21.5}, {"member": "Ta(NtBu)(NMe2) (X = NMe2, dimethylamido)", "ωB97M-V": 25.3}, {"member": "Ta(NtBu)(NEtMe) (X = NEtMe, ethylmethylamido)", "ωB97M-V": 27.0}, {"member": "Ta(NtBu)(NEt2) (X = NEt2, diethylamido)", "ωB97M-V": 28.7}, {"member": "Ta(NtBu)(OH) (X = OH, hydroxo)", "note": "In ωB97M-V, Ta(NtBu)(OH) is a mixture of spins (⟨S²⟩ is 0.19, against 0.00 for a pure singlet), and no energy is corrected for that.", "ωB97M-V": 19.6}]}]}